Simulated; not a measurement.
{"formula": "C10H18BaN2O18", "space_group": "C2/m", "property": "orbital make-up of the electronic states", "method": {"name": "r²SCAN+rVV10, with Löwdin's projections of the states", "program": "our DFT code", "known_error": "In our tests on 61 crystals, our DFT code and VASP agreed within 0.05 eV on a centre and 1 point on a share nine times in ten, but another choice of orbitals often changes a share by 10 to 60% of itself, and typically moves a centre by 0.1 eV, or by 0.3 for an early metal's d and 0.7 for a metal's p."}, "notes": ["Our DFT code projects the states on free atoms' orbitals, made orthogonal by Löwdin's method, and our own script averages over energy, so counts and shares are approximate.", "A shell's centre is the mean energy of the middle 80% of its filled states, over all its element's atoms, and its marks are the means around their 10% and 90% points. Its count includes its share of the bonds, so a formally empty shell has one too.", "Energies are from the valence-band top, and states are counted down to −12 eV, or −17 for Ba 5p. A shell may have gaps between its marks, so its centre is a mean and needn't be a level. Weight in a distant band can pull a mark far out, and the centre too.", "The shares of the highest filled and the lowest empty state are means over any states that are degenerate with them. Those within 0.3 eV can differ, since a flatter band nearby can outweigh that state.", "The rest of the states lies in shells that aren't named, such as most elements' outer s, or in no orbital, as between the atoms. Most metals' empty p shells aren't projected on, so their neighbours' counts and shares take in part of that weight.", "The empty d shell of Ba is projected on for the shares, and not for the counts.", "The d shell of Ba is wide enough to take in part of the neighbours' states, so its weight in the filled states can be too high.", "These states are calculated without spin–orbit coupling, which would split Ba 5p.", "The remaining notes are on the crystal's structure and ground state.", "In a crystal of molecules, the gap in r²SCAN+rVV10 was typically 35 to 45% narrower than by G₀W₀ in our tests."], "caution": "Some of these results are doubtful; see the notes after them.", "structure": {"cell": {"a": 12.394, "b": 13.005, "c": 5.595, "beta": 103.72}, "sites": [["Ba", "2a", 0, 0, 0], ["C", "4i", 0.4502, 0, 0.3916], ["C", "8j", 0.1233, 0.2072, 0.3995], ["C", "8j", 0.1293, 0.257, 0.1518], ["O", "4i", 0.2227, 0, 0.9994], ["O", "8j", 0.1086, 0.1151, 0.4178], ["O", "8j", 0.1164, 0.195, 0.9738], ["O", "8j", 0.1361, 0.2737, 0.5792], ["O", "8j", 0.1457, 0.3513, 0.1471], ["N", "4i", 0.3471, 0, 0.4821], ["H", "4i", 0.2804, 0, 0.3305], ["H", "8j", 0.0508, 0.432, 0.7228], ["H", "8j", 0.129, 0.2387, 0.7443], ["H", "8j", 0.1564, 0.4354, 0.4116], ["H", "8j", 0.2412, 0.44, 0.0515]], "relaxed_in": "r²SCAN+rVV10", "starting_structure": "a measured one from the Crystallography Open Database"}, "values": {"filled_shells": {"Ba 5p": {"electrons_per_atom": 6.0, "centre_eV": -10.11, "lower_mark_eV": -10.2, "upper_mark_eV": -8.5}, "C 2p": {"electrons_per_atom": 2.1, "centre_eV": -5.95, "lower_mark_eV": -10.6, "upper_mark_eV": -2.8}, "O 2p": {"electrons_per_atom": 4.7, "centre_eV": -3.51, "lower_mark_eV": -7.7, "upper_mark_eV": -0.7}, "N 2p": {"electrons_per_atom": 3.9, "centre_eV": -6.88, "lower_mark_eV": -8.9, "upper_mark_eV": -3.7}, "H 1s": {"electrons_per_atom": 0.5, "centre_eV": -6.61, "lower_mark_eV": -10.1, "upper_mark_eV": -2.9}}, "shares_within_0.3_eV_of_the_valence_band_top_percent": {"O 2p": 86, "C 2p": 6, "N 2p": 1, "H 1s": 1, "the rest": 6}, "shares_within_0.3_eV_of_the_conduction_band_bottom_percent": {"C 2p": 48, "O 2p": 47, "H 1s": 1, "the rest": 4}, "shares_of_the_highest_filled_state_percent": {"O 2p": 84, "C 2p": 8, "N 2p": 1, "the rest": 7}, "shares_of_the_lowest_empty_state_percent": {"C 2p": 48, "O 2p": 46, "H 1s": 1, "the rest": 5}}, "ground_state": {"method": "r²SCAN+rVV10", "program": "our DFT code", "energy_above_hull_meV_per_atom": 79, "magnetic_order": "none"}, "notes_on_the_results": {"notes": ["What a shell has below the lowest energy that is counted, as in the 2s bands of N, O and F, is left out, so its count can be short. That limit may run through a band here, so the marks and centres of C 2p and H 1s may depend on it.", "The highest energy at which Ba 5p holds most of the states is −10.00 eV, and the next band begins 0.75 eV above that."]}, "run_times": {"this_property": ["Our DFT code, r²SCAN+rVV10 single point with density of states, 2 runs (49 atoms, 45 k-points, 490-point k-mesh for the density of states): 56 to 79 s each on 16 vCPUs (AMD EPYC).", "Of these, the runs added for the analysis of the shells (methods run: r²SCAN+rVV10) used 15 vCPU-minutes.", "Of these, the runs added for the analysis of the band edges (methods run: r²SCAN+rVV10) used 21 vCPU-minutes.", "A calculation may also rest on runs that weren't added for it."]}}